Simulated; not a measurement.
{"conductor": "Ta2N (anti-CdI2 type)", "space_group": "P-3m1 (164)", "shape": "a free-standing wire along [10-10]", "atoms_in_the_bare_cut's_repeat": "Ta8N4", "nominal_diameter_nm_at_r²SCAN's_lattice": 0.62, "series": ["The wires of Ta2N (anti-CdI2 type) along [10-10]"], "about": "The ballistic conductance counts the channels that are open along the current, with the atoms at rest. It's the most that this perfect periodic structure could pass, with ideal contacts, and isn't a resistivity: a real line conducts far less once it's longer than a mean free path, and roughness can scatter its surface's states most.", "method": "Plane-wave PAW DFT in VASP, in r²SCAN, PBEsol and RPBE, at 450 eV, with the datasets N and Ta_pv, about 11 Å of vacuum and no dipole correction. The structure is r²SCAN's, and in PBEsol and RPBE it's scaled evenly to that method's own bulk volume, without being relaxed again. The self-consistent run, which gives the work function, has a Gaussian smearing of 0.06 eV, and k-points that span 60 Å or more. In its fixed potential we took the bands and their slopes at 48 k-points in r²SCAN, on a mesh that is 4 times as fine near the Fermi level. Our own script then continued each level linearly across its cell of that mesh, found the chemical potential at 300 K, and averaged the number of open channels over the electrons' energies. The bulk's values are calculated likewise, along the same direction. The nominal diameter and cross-section are those of a cylinder that holds the conductor's atoms at the bulk's mean volume for an atom. The excess energy is at 0 K, over as much of the bulk crystal as its atoms make. 1 fΩ m² is 10⁻¹⁵ Ω m², and one quantum is 77.5 µS.", "structure_found_by": "Of the round cuts of about this diameter through the crystal, we took the one that breaks the fewest bonds for its girth and keeps near the formula, by a count of bonds and not by DFT. It keeps r²SCAN's bulk lattice along its axis, in the shortest repeat. PBEsol relaxed all its atoms, both as cut and from a shaken start with no symmetry. The shaken one ended no lower, to within 5 meV, so r²SCAN then relaxed the other. Longer repeats and other packings weren't searched, so it needn't be the lowest form, and a real wire might reconstruct or break up. r²SCAN's relaxation has 0.1 eV of smearing, and k-points that span 80 Å or more. With those it also tried a start with parallel moments and one with mixed signs. The cell is 0.028 eV lower with moments, so it was relaxed again with them. r²SCAN's final run at that structure had a largest moment of 0.21 μB and a conductance along [10-10] of 0.461 per fΩ m². It started from the relaxation's moments on the atoms, which needn't restart the relaxation's state. Another start ended 8 meV lower, with a largest moment of 0.15 μB and a conductance along [10-10] of 0.418 per fΩ m². On k-points that span 150 Å, a new start gained 11.2 meV at best. We then relaxed it once more, from that other start, with those k-points and the final run's smearing, and with each stage taking the last one's density. It then lay 12 meV below the first of those two states. The results are all at this last structure, where the other methods start from its moments, and take a start from larger ones only if it ends over 3 meV lower. Another magnetic order may be lower still.", "tests": "Our sums gave free electrons' exact conductance within 1% in one, two and three dimensions, but they can miscount at a node or a small gap, usually upwards, unless the mesh there is very fine. Several metals' bulk conductances are within about 1% of those that a second code, our DFT code, gave by another method, and CoSi's and CuAl2's within 3%. A finer mesh moved most tested bulks' by at most about 1%. In six wires, of Cu, Ru, Mo, NiAl, CoSi and NbAs, a cutoff of 600 eV, 5 Å more vacuum or denser k-points in the self-consistent run moved r²SCAN's conductance by at most 1.3%, its excess energy by 0.2% and its work function by 0.09 eV (2%). Two other settings matter more. ", "lab_check": "The conductance hasn't been checked against measurements. The work functions missed our check, on 24 clean faces of ten elements, in films of 1.5 nm or more, against Derry, Kern and Worth's recommended values (as arXiv:1902.07811 quotes them). On average r²SCAN's were 0.28 eV (5.9%) off, PBEsol's 0.20 eV (4.2%) and RPBE's 0.41 eV (8.7%), mostly too low, where our mark was 5%. Their changes between faces were 38 to 43% off, against a mark of 35%, though about 89% had the right sign.", "doubts": ["Some of these results are doubtful; see the notes after them."], "results": {"r²SCAN": {"ballistic_conductance_along": {"[10-10]": {"in_quanta_of_2e2_over_h": 1.62, "per_area_of_the_cross_section_per_fOhm_m2": 0.417, "the_bulk's_per_fOhm_m2": 0.706, "over_the_bulk's": 0.591, "quanta_with_the_chemical_potential_shifted_by_eV": {"-0.2": 1.17, "-0.1": 1.31, "+0.1": 2.33, "+0.2": 2.9}, "percent_in_the_up_spin": 67, "conductivity_over_the_bulk's_if_all_states_had_one_lifetime": 0.264}}, "density_of_states_at_the_chemical_potential_per_eV_and_atom_of_the_conductor": 0.51, "the_bulk's_density_of_states": 0.38, "work_function_eV": 3.72, "excess_energy_eV_per_atom": 1.803, "excess_energy_per_nominal_surface_J_m2": 3.35, "moments_in_the_atoms'_spheres_muB": {"least": 0.0, "most": 0.15, "sum": 1.22}}, "PBEsol": {"lengths_scaled_by": 0.9957, "ballistic_conductance_along": {"[10-10]": {"in_quanta_of_2e2_over_h": 2.51, "per_area_of_the_cross_section_per_fOhm_m2": 0.651, "the_bulk's_per_fOhm_m2": 0.697, "over_the_bulk's": 0.934, "quanta_with_the_chemical_potential_shifted_by_eV": {"-0.2": 1.54, "-0.1": 2.61, "+0.1": 3.56, "+0.2": 4.37}, "percent_in_the_up_spin": 54, "conductivity_over_the_bulk's_if_all_states_had_one_lifetime": 0.412}}, "density_of_states_at_the_chemical_potential_per_eV_and_atom_of_the_conductor": 1.11, "the_bulk's_density_of_states": 0.377, "work_function_eV": 3.81, "excess_energy_eV_per_atom": 1.85, "excess_energy_per_nominal_surface_J_m2": 3.46, "moments_in_the_atoms'_spheres_muB": {"least": 0.0, "most": 0.12, "sum": 0.84}, "another_state_of_the_spins": {"from": "a start from the relaxation's moments, so the values above are from larger starting moments", "the_cell's_energy_over_the_state_above_eV": 0.006, "moments_muB": {"least": 0.0, "most": 0.05, "sum": 0.34}, "check": "With k-points that span 150 Å that start too ended in the lower state, to judge by its moments, so the lower state is taken.", "conductance_per_area_per_fOhm_m2": {"[10-10]": 1.04}}}, "RPBE": {"lengths_scaled_by": 1.009, "ballistic_conductance_along": {"[10-10]": {"in_quanta_of_2e2_over_h": 1.96, "per_area_of_the_cross_section_per_fOhm_m2": 0.496, "the_bulk's_per_fOhm_m2": 0.682, "over_the_bulk's": 0.727, "quanta_with_the_chemical_potential_shifted_by_eV": {"-0.2": 1.79, "-0.1": 1.8, "+0.1": 3.04, "+0.2": 3.97}, "percent_in_the_up_spin": 54, "conductivity_over_the_bulk's_if_all_states_had_one_lifetime": 0.353}}, "density_of_states_at_the_chemical_potential_per_eV_and_atom_of_the_conductor": 0.776, "the_bulk's_density_of_states": 0.4, "work_function_eV": 3.63, "excess_energy_eV_per_atom": 1.607, "excess_energy_per_nominal_surface_J_m2": 2.93, "moments_in_the_atoms'_spheres_muB": {"least": 0.0, "most": 0.14, "sum": 0.92}}, "PBEsol+SOC": {"no_result": "It's magnetic in PBEsol, and we added spin–orbit coupling only where there are no moments."}}, "agreement_on_the_conductance_per_area": {"[10-10]": {"range_across_methods_as_percent_of_their_mean": 45, "it_is": "below the bulk's in every method"}}, "structure_in_r²SCAN": {"repeat_A": [[5.3267, 0.0, 0.0]], "currents'_directions": {"[10-10]": [1.0, 0.0, 0.0]}, "atoms_A": [["N", 0.0, 3.451, 7.058], ["N", 2.663, 4.699, 7.058], ["Ta", 1.706, 3.387, 5.777], ["Ta", 3.621, 3.387, 8.339], ["N", 2.663, 1.908, 7.058], ["Ta", 4.369, 4.763, 5.777], ["Ta", 0.958, 4.763, 8.339], ["Ta", 4.385, 1.895, 6.066], ["Ta", 0.942, 1.895, 8.051], ["N", 0.0, 6.242, 7.058], ["Ta", 1.722, 6.255, 6.066], ["Ta", 3.605, 6.255, 8.05]], "their_moments_muB": [0.0, 0.0, 0.14, 0.14, 0.03, 0.14, 0.14, 0.15, 0.15, 0.03, 0.15, 0.15]}, "notes_on_the_results": {"doubts": ["It has moments in r²SCAN, unlike the bulk in these runs. r²SCAN tends to overestimate a metal's moments, so they may be too large or spurious.", "In r²SCAN two starts ended in different states of the spins, and this is the lowest that we found.", "In PBEsol two starts ended in different states of the spins. ", "In RPBE the conductance changes by over half within 0.1 eV of the chemical potential, so a small error in the levels would move it much."]}, "run_times": ["r²SCAN relaxation of a bulk crystal, in VASP, 2 runs (3 atoms): 51 to 266 s each on 16 vCPUs (AMD EPYC).", "r²SCAN bands of a bulk crystal, in VASP (3 atoms): 279 s on 32 vCPUs (Intel Xeon).", "PBEsol relaxation of a bulk crystal, in VASP, 2 runs (3 atoms): 14 to 103 s each on 16 vCPUs (AMD EPYC).", "PBEsol bands of a bulk crystal, in VASP (3 atoms): 78 s on 32 vCPUs (AMD EPYC).", "RPBE relaxation of a bulk crystal, in VASP, 2 runs (3 atoms): 65 to 81 s each on 16 vCPUs (AMD EPYC).", "RPBE bands of a bulk crystal, in VASP (3 atoms): 139 s on 32 vCPUs (AMD EPYC).", "PBEsol bands with spin–orbit coupling of a bulk crystal, in VASP (3 atoms): 361 s on 32 vCPUs (Intel Xeon).", "PBEsol relaxation of a wire, in VASP, 2 runs (12 atoms): 109 to 135 s each on 32 vCPUs (Intel Xeon).", "r²SCAN relaxation of a wire, in VASP, 2 runs (12 atoms): 279 to 546 s each on 32 vCPUs (AMD EPYC).", "r²SCAN single point of a wire, in VASP, 8 runs (12 atoms): 116 to 2,550 s each on 32 vCPUs (AMD EPYC, Intel Xeon).", "r²SCAN relaxation of a wire, in VASP, which ended unfinished (12 atoms): 1,211 s on 32 vCPUs (AMD EPYC).", "r²SCAN bands of a wire, in VASP, 2 runs (12 atoms): 1,152 to 1,360 s each on 32 vCPUs (AMD EPYC, Intel Xeon).", "r²SCAN single point of a bulk crystal, in VASP (3 atoms): 341 s on 16 vCPUs (AMD EPYC).", "PBEsol bands of a wire, in VASP, 3 runs (12 atoms): 424 to 662 s each on 32 vCPUs (Intel Xeon).", "PBEsol single point of a wire, in VASP, 5 runs (12 atoms): 88 to 244 s each on 32 vCPUs (AMD EPYC, Intel Xeon).", "PBEsol single point of a bulk crystal, in VASP (3 atoms): 88 s on 16 vCPUs (Intel Xeon).", "RPBE bands of a wire, in VASP, 2 runs (12 atoms): 515 to 727 s each on 32 vCPUs (AMD EPYC).", "RPBE single point of a wire, in VASP, 2 runs (12 atoms): 81 to 160 s each on 32 vCPUs (AMD EPYC).", "RPBE single point of a bulk crystal, in VASP (3 atoms): 115 s on 16 vCPUs (AMD EPYC).", "r²SCAN relaxation and then bands of a wire, in VASP (12 atoms): 3,380 s on 32 vCPUs (Intel Xeon)."]}